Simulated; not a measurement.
{"formula": "Tl2HfI4Cl2", "space_group": "C2/m", "property": "band gap", "method": {"name": "HSE06, without phonons or spin–orbit coupling, but for the values that name the coupling", "program": "dft", "known_error": "In our tests on 150 semiconductors to which it gave 1 to 4 eV, HSE06 missed the measured gap by 0.3 eV on average, and was up to about 1 eV too narrow in ionic ones."}, "notes": ["The change that spin–orbit coupling makes to the gap is from HSE06 made self-consistent with it.", "In our tests on five halides of Tl or Pb, HSE06's gap with the coupling was 0.4 to 1.0 eV narrower than the measured one."], "caution": "The crystal's structure or ground state is in some doubt; see the notes after the results.", "values": {"band_gap_eV": 2.92, "gap_type": "direct", "valence_top_at": "Γ", "conduction_bottom_at": "Γ", "least_direct_gap_eV": 2.92, "band_gap_with_spin_orbit_eV": 2.83, "least_direct_gap_with_spin_orbit_eV": 2.83}, "structure": {"cell": {"a": 12.557, "b": 8.083, "c": 8.082, "beta": 130.5}, "sites": [["Tl", "4i", 0.2513, 0, 0.7943], ["Hf", "2a", 0, 0, 0], ["I", "8j", 0.0293, 0.249, 0.2774], ["Cl", "4i", 0.249, 0, 0.2056]], "relaxed_in": "r²SCAN+rVV10", "starting_structure": "a calculated one from the Alexandria database"}, "ground_state": {"method": "r²SCAN+rVV10", "program": "dft", "energy_above_hull_meV_per_atom": 7, "band_gap_eV": 2.34, "band_gap_with_spin_orbit_eV": 2.25, "magnetic_order": "none"}, "notes_on_the_results": {"notes": ["The remaining notes are on the crystal's structure and ground state.", "The crystal's relaxation moved far from the starting structure."]}, "run_times": {"this_property": ["HSE06 single point with band energies, 2 runs (9 atoms): 6 s (16 k-points, bands at 1 k-point) and 9 s (3×3×3 k-mesh, bands at 5 k-points) on 16 vCPUs (AMD EPYC).", "HSE06+SOC single point with band energies (9 atoms, 16 k-points, bands at 1 k-point): 36 s on 16 vCPUs (AMD EPYC).", "Together these used 14 vCPU-minutes."]}}